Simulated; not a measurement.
{"fragment": "SiH3OC(CH3)(CHC(CH3)(O))", "formula": "SiC5H10O2", "face": "Rh(100)", "about": "Part of a network of reactions for the thermal atomic layer deposition of Rh on itself. The slab was cut from the crystal at rev-vdW-DF2's lattice (a = 3.811 Å), and is 7.6 Å thick, with its lowest 60% of atoms held. In rev-vdW-DF2 its surface energy is 14% above that of the lowest face that was tried, (111). In rev-vdW-DF2's tests of this slab with Cl, CO and an adatom, a finer k-mesh than the energies' moved an energy of adsorption by up to 0.01 eV (0.6%), a wider cell (where the site was the same) by 0.007 eV (0.4%), and more held layers by 0.02 eV (1.1%), where the percentages are of those energies' mean size.", "method": "Plane-wave PAW DFT. rev-vdW-DF2 made the structures and vibrations, from starts that learned potentials proposed, and r²SCAN+rVV10, optB88-vdW and RPBE are single points on those structures. optB88-vdW is close kin to rev-vdW-DF2, so their agreement shows little, and RPBE has no dispersion, so it binds large fragments too weakly. A star marks what is adsorbed. Each fragment is alone in its cell on a clean face, where a film that grows is crowded and rough. Energies are electronic, with no zero-point energy unless they say so. The slab is Rh80, with its lowest 48 atoms held, in a cell of 1.16 nm² by 30 Å, with a dipole correction. Its k-mesh is 2×2 shifted for structures and 3×3 for energies, which are extrapolated from a Gaussian smearing of 0.2 eV. Each energy had a search for lower electronic states. rev-vdW-DF2's also tested for a magnet, and the other methods have spin only where it found one. Free molecules and solids were relaxed in rev-vdW-DF2 too, in cells and meshes of their own, and each method has one cutoff for them and the slab. Atoms count as bonded within 1.22 times the sum of their covalent radii plus 0.1 Å, and hollows of different stacking aren't told apart. Wavenumbers are with the slab held still, so by the reduced mass the stretch of a bond to one of its atoms is too low, by up to about half where that atom is much the lighter.", "search": "The learned potential PET-MAD relaxed 112 starts, which were made by bringing the free molecule down onto the face, so a form that lies behind a barrier isn't among them. It then tried 96 changes to the lowest. Another learned potential relaxed 144 more starts. DFT relaxed 5 of the proposed structures.", "known_errors": ["Against 9 binding energies of H, O and small molecules on Ru, Rh and Ir, derived from measurements, the mean absolute error was 0.33 eV (29% of the mean size) in rev-vdW-DF2, 0.49 (43%) in r²SCAN+rVV10, 0.33 (29%) in optB88-vdW and 0.29 (25%) in RPBE. In rev-vdW-DF2, all of them were too strong. RPBE's error is mostly that of NH₃ and two alkanes, which it binds too weakly or not at all. In rev-vdW-DF2, 7 differences between them of over 0.2 eV (0.61 on average) were 25% off, and 100% had the right sign. So rev-vdW-DF2 missed our pass mark (0.2 eV and 25%, with differences under 50% off and 85% right in sign). Trends between faces are barely tested. No measured case had a halogen, a precursor or a large ligand, or was on Mo or a compound.", "A random 75 early fragments were searched again, about three times as hard and from another seed. In rev-vdW-DF2 that found a state over 0.1 eV lower (3% of a mean formation energy) in 6 of them, by at most 0.8 eV. The larger ones among them had had about 50 to 65 starts on PET-MAD, where later ones have 112."], "first_starts_that_became_something_else_on_PET-MAD": {"SiHOC(CH3)(CHC(CH3)(O))* + 2 H*": 68, "SiOC(CH3)(CHC(CH3)(O))* + 3 H*": 24, "cyclo[C(CH3)(CHC(CH3)(O))OSi]* + 3 H*": 8, "SiH2OC(CH3)(CHC(CH3)(O))* + H*": 3, "others": 2}, "outcome": "No minimum was found in which it stays whole. In rev-vdW-DF2 the lowest of its starts relaxed to cyclo[C(CH3)(CHC(CH3)(O))OSi]* + 3 H*.", "run_times": ["a search for a fragment's poses with the learned potential PET-MAD (98 atoms): 1,355 s on 16 vCPUs (AMD EPYC).", "relaxations with a learned potential, and not DFT (98 atoms): 64 s on one shared H100.", "rev-vdW-DF2 relaxation of a slab, 6 runs (80 to 98 atoms): 67 to 1,899 s each on 16 vCPUs (AMD EPYC, Intel Xeon).", "rev-vdW-DF2 single point on a slab, with a search for lower electronic states, 2 runs (80 atoms): 35 to 654 s each on 16 vCPUs (Intel Xeon).", "r²SCAN+rVV10 single point on a slab, with a search for lower electronic states (80 atoms): 206 s on 16 vCPUs (AMD EPYC).", "optB88-vdW single point on a slab, with a search for lower electronic states (80 atoms): 83 s on 16 vCPUs (AMD EPYC).", "RPBE single point on a slab, with a search for lower electronic states (80 atoms): 66 s on 16 vCPUs (Intel Xeon)."]}